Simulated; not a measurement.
{"formula": "Zn2PN3", "space_group": "Cmc2_1", "property": "relaxed structure and ground state", "method": {"name": "vdW-DF2", "program": "VASP 6.6.1", "in_general": "The crystal is relaxed with density functional theory in VASP, a plane-wave PAW code, using vdW-DF2, a nonlocal van der Waals functional, with spin. DFT starts from a learned potential's guess (PET-MAD or PET-OMat) where that lies near the starting structure, and from the starting structure too where the guess goes far. A few collinear magnetic orders are tried wherever a moment survives, and the relaxation keeps the starting symmetry unless such an order lowers it. All this is at 0 K, for perfectly ordered crystals, without zero-point energy, spin–orbit coupling or a Hubbard U. VASP gives the energies, forces and stresses, and our own optimiser moves the atoms and the cell, with the stress corrected for the finite cutoff."}, "values": {"volume_Å3_per_atom": 11.36, "density_g_per_cm3": 4.96, "formation_energy_eV_per_atom": -0.275, "band_gap_eV": 2.16, "least_direct_gap_eV": 2.87, "magnetic_order": "none"}, "structure": {"cell": {"a": 9.574, "b": 5.599, "c": 5.086}, "sites": [["Zn", "8b", 0.1655, 0.1572, 0], ["P", "4a", 0, 0.3417, 0.4824], ["N", "4a", 0, 0.3823, 0.8278], ["N", "8b", 0.1432, 0.1982, 0.4018]], "relaxed_in": "vdW-DF2", "starting_structure": "a calculated one from the Materials Project", "before_relaxation": {"space_group": "Cmc2_1", "cell": {"a": 9.332, "b": 5.45, "c": 4.93}, "sites": [["Zn", "8b", 0.1648, 0.1592, 0], ["P", "4a", 0, 0.3404, 0.4871], ["N", "4a", 0, 0.3821, 0.8326], ["N", "8b", 0.1441, 0.1962, 0.4048]]}}, "notes_on_the_results": {"notes": ["Relaxed Zn₂PN₃: space group Cmc2_1, 12 atoms in the primitive cell, 11.36 Å³ per atom, 4.96 g/cm³", "Neighbours: Zn has 4 N (2 at 2.06, 1 at 2.07 and 1 at 2.21 Å) [ZnN₄ tetrahedron, angles 105 to 114°]. P has 4 N (2 at 1.64, 1 at 1.73 and 1 at 1.77 Å). N1 has 2 P at 1.73 and 1.77 Å (124° apart) and 2 Zn at 2.21 Å. N2 has 1 P at 1.64 Å and 3 Zn (2 at 2.06 and 1 at 2.07 Å). The shortest Zn–Zn distance is 3.09 Å.", "Formation energy: −0.275 eV per atom, from hcp Zn (space group P6_3/mmc), black P (space group Cmce; measured enthalpies usually start from red P or else from white P, which lies higher) and N₂ molecules.", "Magnetism: no moments survive from a start with parallel spins.", "Band gap (vdW-DF2): 2.16 eV, indirect, from a point near k = (1, 0.32, 0) to Γ. The least direct gap is 2.87 eV, at Γ. Here k is in the reciprocal axes of the conventional cell."]}, "run_times": {"this_calculation": ["VASP, vdW-DF2 single point, 2 runs (12 atoms): 40 s (36 k-points, spin-polarised, light settings) and 71 s (160 k-points) on 16 vCPUs (Intel Xeon).", "The learned potential PET-OMat, finite-difference Hessian to precondition DFT's relaxation (12 atoms): 8 s on 4 vCPUs (AMD EPYC).", "VASP, vdW-DF2 relaxation (12 atoms, 36 k-points, 4 steps): 97 s on 16 vCPUs (Intel Xeon).", "VASP, vdW-DF2 single point with band energies (12 atoms, 72 k-points, bands at 116 k-points): 1.8 min on 16 vCPUs (AMD EPYC).", "Together these used 85 vCPU-minutes."]}}